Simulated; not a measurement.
{"formula": "KTbGeS4", "space_group": "P2_1", "property": "effective masses", "method": {"name": "r²SCAN+rVV10 without spin–orbit coupling or phonons, as the bare bands' conductivity masses, averaged over each edge's carriers at 300 K", "program": "Our DFT code and BoltzTraP2 26.3.1", "known_error": "We have no test with 4f electrons in the core, and in our tests against HSE06 with spin–orbit coupling, r²SCAN's mean masses were 8% off for the electrons of 12 semiconductors and 13% off for the holes of nine, which were mostly too light."}, "notes": ["A carrier's mass is the harmonic mean over directions.", "The distance to the next band is the least at one k-point, among the states within 0.1 eV of the edge.", "Real 4f levels, which are left out, can lie within the gap, and then take the place of a band edge.", "Coordinates of k are in the reciprocal axes of the conventional cell.", "The remaining notes are on the crystal's structure and ground state.", "Tb is calculated as trivalent, with its 4f electrons held in the core, so their moment and levels are left out. Its PAW file is pslibrary's, regenerated with an added f projector that was set by agreement with VASP.", "The gap in r²SCAN+rVV10 is usually too narrow, but the 4f levels that are left out, above all Pr's and Tb's, can really lie inside a wide gap, and make the real one narrower still."], "values": {"electron_mass_mₑ": 1.2, "electron_masses_by_direction_mₑ": {"along b": 0.55, "at 2° from a": 1.8, "at 2° from the normal to the ab plane": 35}, "electron_density_of_states_mass_mₑ": 2.6, "effective_density_of_conduction_states_at_300_K_per_cm3": 1e+20, "conduction_bottom_at": "zone-boundary point k = (0.5, 0, 0)", "distance_to_the_next_conduction_band_eV": 0.31, "hole_mass_mₑ": 0.89, "hole_masses_by_direction_mₑ": {"along b": 0.33, "at 7° from a": 4.0, "at 7° from the normal to the ab plane": 15}, "hole_density_of_states_mass_mₑ": 2.1, "effective_density_of_valence_states_at_300_K_per_cm3": 7.4e+19, "valence_top_at": "Γ", "distance_to_the_next_valence_band_eV": 0.07}, "structure": {"cell": {"a": 6.466, "b": 6.64, "c": 8.518, "beta": 107.81}, "sites": [["K", "2a", 0.2389, 0, 0.4374], ["Tb", "2a", 0.2707, 0.0145, 0.9478], ["Ge", "2a", 0.2782, 0.4805, 0.1781], ["S", "2a", 0.0682, 0.4172, 0.9247], ["S", "2a", 0.0769, 0.478, 0.3415], ["S", "2a", 0.4714, 0.7413, 0.7767], ["S", "2a", 0.4854, 0.7517, 0.2067]], "relaxed_in": "r²SCAN+rVV10", "starting_structure": "a measured one from the Crystallography Open Database"}, "ground_state": {"method": "r²SCAN+rVV10", "program": "our DFT code", "energy_above_hull_meV_per_atom": 0, "magnetic_order_without_4f_moments": "none"}, "run_times": {"this_property": ["Our DFT code, r²SCAN+rVV10 single point with band energies, 6 runs (14 atoms, 30 k-points): from 13 s (bands at 53 k-points) to 34 s (bands at 320 k-points) on 16 vCPUs (AMD EPYC), summing to 2.8 min.", "Our DFT code, r²SCAN+rVV10 single point with band energies (14 atoms, 30 k-points, bands at 1 k-point): 23 s on 4 vCPUs (AMD EPYC).", "BoltzTraP2, band interpolation and Boltzmann transport (14 atoms, 6 bands, 737 irreducible k-points): 24 s on 4 vCPUs (AMD EPYC).", "Together these used 48 vCPU-minutes."]}}